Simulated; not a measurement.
{"formula": "Cs2Er2PuS6", "space_group": "C2/m", "property": "effective masses", "method": {"name": "r²SCAN+rVV10 without spin–orbit coupling or phonons, as the bare bands' conductivity masses, averaged over each edge's carriers at 300 K", "program": "Our DFT code and BoltzTraP2 26.3.1 (and our DFT code for the ground state's spin–orbit coupling)", "known_error": "We have no test on magnets or on bands as narrow as its electrons', whose masses depend strongly on the functional, and whose real carriers often hop as small polarons."}, "notes": ["A carrier's mass is the harmonic mean over directions.", "The distance to the next band is the least at one k-point, among the states within 0.1 eV of the edge.", "The masses are averaged over magnetic domains.", "Real 4f levels, which are left out, can lie within the gap, and then take the place of a band edge.", "The moments are held in their order, which a real crystal may have lost at 300 K. Another order, even of nearly the same energy, can halve or double a heavy mass.", "Values are capped at 50 mₑ. A heavier mass is only rough, and the interpolation's noise can make it far too light.", "In reality an actinide's 5f bands are much changed by spin–orbit coupling and by correlation, which are left out, so the figures for any edge that is made of them are only a rough guide.", "The remaining notes are on the crystal's structure and ground state.", "Er is calculated as trivalent, with its 4f electrons held in the core, so their moment and levels are left out. Its PAW file is pslibrary's, regenerated with an added f projector that was set by agreement with VASP.", "A partly filled 5f shell has several states in r²SCAN, and a calculation can end in one that is up to 0.1 eV per atom above the lowest, with another gap and another ranking of the magnetic orders.", "r²SCAN puts the filled 5f levels of plutonium too high and the empty ones too low, so the real gap may be much wider than r²SCAN's.", "r²SCAN+rVV10 can choose the wrong magnetic order, or give one to a crystal that really has none."], "caution": "Some of these results are doubtful; see the notes after them.", "values": {"electron_mass_mₑ": 40, "electron_masses_by_direction_mₑ": {"along a": 19, "along b": 44, "normal to the ab plane": "over 50"}, "electron_density_of_states_mass_mₑ": 15, "effective_density_of_conduction_states_at_300_K_per_cm3": 1.5e+21, "distance_to_the_next_conduction_band_of_its_spin_eV": 0.18, "hole_mass_mₑ": 2.2, "hole_masses_by_direction_mₑ": {"along b": 1.4, "along a": 1.6, "normal to the ab plane": "over 50"}, "hole_density_of_states_mass_mₑ": 3.2, "effective_density_of_valence_states_at_300_K_per_cm3": 1.4e+20, "distance_to_the_next_valence_band_of_its_spin_eV": 0.27}, "structure": {"cell": {"a": 6.861, "b": 11.947, "c": 8.49, "beta": 106.09}, "sites": [["Cs", "4g", 0, 0.168, 0], ["Er", "4h", 0, 0.3334, 0.5], ["Pu", "2c", 0, 0, 0.5], ["S", "4i", 0.2702, 0, 0.3224], ["S", "8j", 0.225, 0.1662, 0.6774]], "relaxed_in": "r²SCAN+rVV10", "starting_structure": "a calculated one from the Alexandria database"}, "ground_state": {"method": "r²SCAN+rVV10", "program": "Our DFT code, and our DFT code for spin–orbit coupling", "energy_above_hull_meV_per_atom": 5, "magnetic_order_without_4f_moments": "antiferromagnetic"}, "notes_on_the_results": {"notes": ["Electrons: 19.3 mₑ along a, 43.7 along b and 2100 normal to the ab plane, with a harmonic mean of 39.9. Their density-of-states mass, with all bands and valleys, is 15.4 mₑ. At the edge's own wavevector, the next band of its spin lies 0.27 eV higher. Among the states within 0.1 eV of the edge, that vertical distance falls to about 0.18 eV.", "Holes: 1.37 mₑ along b, 1.55 along a and 200 normal to the ab plane, with a harmonic mean of 2.17. Their density-of-states mass, with all bands and valleys, is 3.16 mₑ. At the edge's own wavevector, the next band of its spin lies 0.33 eV lower. Among the states within 0.1 eV of the edge, that vertical distance falls to about 0.27 eV.", "The gap of these bands, 0.89 eV, is well under HSE06's, 2.15, so their edges may be other states than the real ones, or have other shapes.", "The magnetic cell is twice as large as the crystal's primitive cell. That folds the bands, so the next band can be the same one, brought from another wavevector.", "The remaining notes are on the crystal's structure and ground state.", "The ground state's moments on plutonium are the spins alone, without the orbital moments that spin–orbit coupling brings. The real moments on plutonium, and their order, may be quite different, or they may vanish.", "In its magnetic order, a distortion strains the crystal by up to 0.5% and shifts atoms by up to 0.01 Å, which is averaged out in the structure that is given.", "The earlier builds can't add it with PAW files that hold 4f electrons in the core. The runs started from the ground state's moments, but not from its filling of the f orbitals, and may have ended in another. The two runs' gaps are 0.90 eV with the coupling and 0.97 eV without it, and the gap that is given adds that change to the ground state's own. The run with the coupling was started afresh, and also from the state without it. The starts ended within 0.1 meV per atom of each other, and the first is given. The spins' common axis was held where it started, and another may be lower in energy."]}, "run_times": {"this_property": ["Our DFT code, r²SCAN+rVV10 single point with band energies, 5 runs (22 atoms, 72 k-points, spin-polarised): from 1.8 min (bands at 46 k-points) to 5.9 min (bands at 320 k-points) on 16 vCPUs, summing to 16 min.", "BoltzTraP2, band interpolation and Boltzmann transport (22 atoms, 12 bands, 397 irreducible k-points): 7 s on 4 vCPUs (AMD EPYC).", "Together these used 4.2 vCPU-hours."]}}